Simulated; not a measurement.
{"material": "amorphous B₀.₆Hf₀.₄O₁.₀₃N₀.₄₄ on 4H-SiC", "family": "amorphous insulators on GaN and silicon carbide", "design": {"channel": "4H-SiC", "host": "B", "guest": "Hf", "share": 0.4, "nitrogen": 0.3}, "what": "one periodic stack of amorphous B₀.₆Hf₀.₄O₁.₀₃N₀.₄₄ and 4H-SiC(0001), with two interfaces", "formula": "Hf18B27C120H24N23O54Si120", "method": "Quenched from the melt with the learned potential PET-MAD, and partly relaxed in r²SCAN with the channel's inner planes held. The barriers use this stack's line-up, HSE06 edges for the channel, and dielectric-dependent PBE0 edges for the vibrating glass. The channel is two mirrored halves, whose backs are capped with hydrogen and face each other across a gap.", "check_against_measurements": {"summary": "Barriers for holes were compared with 18 photoemission values from three groups, mostly of simple oxides on GaN. A change of insulator within one group's values was 0.63 eV off, against 1.03 eV for predicting no change, but among the metal oxides alone it was hardly better than predicting no change. Barriers for electrons failed the same check (1.6 eV off, no better than no change), and oxynitrides, the interface's own dipole and the other properties are unchecked.", "properties": {"barrier for holes": {"bar": "missed, with an error in a change of 0.63 eV, where 0.5 was allowed and predicting no change gives 1.03", "least_change_taken_as_resolved": "0.65 eV"}}, "failed": {"barrier for electrons": "an error in a change of 1.63 eV, against a bar of 0.50 and 1.60 for predicting no change"}}, "known_limit": "Against 12 measured cases on GaN and SiC, ten of this method's conduction edges were within about 0.8 eV, as often high as low. MgO's was about 3 eV too low, and that of an oxide of Al and Ti 1.5 eV too high. So a change in the barrier for electrons between insulators was no better than predicting none.", "caveats": ["By our own rule, a cell is partly crystallised if its cations' strongest Bragg peak is over half a perfect crystal's. Glassy ones have 0.15 to 0.4 of it, and some lie between.", "The hybrid's gaps of these glasses can miss those of real films by about 2 eV either way. Silica's is 9.9 eV against a measured 8.9 (Afanas'ev and Stesmans, 2000), and MgO's barriers on GaN are 2.3 eV for holes and 0.1 for electrons, against a measured 1.2 and 2.8 (Supardan and colleagues, 2019)."], "quench_ps": 13.8, "partly_crystallised": false, "strongest_bragg_peak_of_the_cations": 0.198, "barriers_ev": {"electrons": 1.139, "holes": 1.407}, "r2scan_gap_at_one_k_point_ev": 2.257, "largest_force_left_ev_angstrom": 0.081, "structure_from_learned_potential": {"lattice_angstrom": [[9.228, 5.328, 0.0], [-9.228, 5.328, 0.0], [0.0, 0.0, 44.304]], "sites_fractional": [["Si", 0.0041, 0.5023, 0.6214], ["Si", 0.1665, 0.8332, 0.6184], ["Si", 0.9997, 0.9998, 0.6193], ["Si", 0.1656, 0.3361, 0.6178], ["Si", 0.334, 0.6651, 0.6185], ["Si", 0.3329, 0.1682, 0.6161], ["Si", 0.4933, 0.4892, 0.6171], ["Si", 0.6609, 0.823, 0.6211], ["Si", 0.5028, 0.0029, 0.6193], ["Si", 0.6662, 0.3315, 0.6165], ["Si", 0.8291, 0.6643, 0.622], ["Si", 0.8293, 0.1605, 0.6176], ["C", 0.167, 0.6666, 0.6047], ["C", 0.3346, 0.0003, 0.6051], ["C", 0.1648, 0.1673, 0.604], ["C", 0.3318, 0.4989, 0.6033], ["C", 0.5008, 0.8348, 0.6058], ["C", 0.5003, 0.3297, 0.6021], ["C", 0.6625, 0.6604, 0.6052], ["C", 0.8294, 0.9931, 0.6054], ["C", 0.6667, 0.1651, 0.6035], ["C", 0.8353, 0.5006, 0.6065], ["C", 0.9976, 0.8313, 0.6058], ["C", 0.9959, 0.3316, 0.6054], ["Si", 0.1663, 0.6664, 0.5621], ["Si", 0.3339, 0.9998, 0.5618], ["Si", 0.166, 0.1668, 0.5615], ["Si", 0.333, 0.5, 0.5613], ["Si", 0.5005, 0.8339, 0.5624], ["Si", 0.5002, 0.333, 0.5606], ["Si", 0.6662, 0.666, 0.5624], ["Si", 0.8323, 0.998, 0.5622], ["Si", 0.6665, 0.166, 0.5612], ["Si", 0.8344, 0.5009, 0.5627], ["Si", 0.9989, 0.8326, 0.5625], ["Si", 0.999, 0.3334, 0.5621], ["C", 0.1667, 0.5, 0.5476], ["C", 0.3333, 0.8333, 0.5476], ["C", 0.1667, 1.0, 0.5476], ["C", 0.3333, 0.3333, 0.5476], ["C", 0.5, 0.6667, 0.5476], ["C", 0.5, 0.1667, 0.5476], ["C", 0.6667, 0.5, 0.5476], ["C", 0.8333, 0.8333, 0.5476], ["C", 0.6667, 1.0, 0.5476], ["C", 0.8333, 0.3333, 0.5476], ["C", 0.0, 0.6667, 0.5476], ["C", 0.0, 0.1667, 0.5476], ["Si", 0.1667, 0.5, 0.5049], ["Si", 0.3333, 0.8333, 0.5049], ["Si", 0.1667, 1.0, 0.5049], ["Si", 0.3333, 0.3333, 0.5049], ["Si", 0.5, 0.6667, 0.5049], ["Si", 0.5, 0.1667, 0.5049], ["Si", 0.6667, 0.5, 0.5049], ["Si", 0.8333, 0.8333, 0.5049], ["Si", 0.6667, 1.0, 0.5049], ["Si", 0.8333, 0.3333, 0.5049], ["Si", 0.0, 0.6667, 0.5049], ["Si", 0.0, 0.1667, 0.5049], ["C", 0.1667, 0.6667, 0.4906], ["C", 0.3333, 0.0, 0.4906], ["C", 0.1667, 0.1667, 0.4906], ["C", 0.3333, 0.5, 0.4906], ["C", 0.5, 0.8333, 0.4906], ["C", 0.5, 0.3333, 0.4906], ["C", 0.6667, 0.6667, 0.4906], ["C", 0.8333, 0.0, 0.4906], ["C", 0.6667, 0.1667, 0.4906], ["C", 0.8333, 0.5, 0.4906], ["C", 0.0, 0.8333, 0.4906], ["C", 0.0, 0.3333, 0.4906], ["Si", 0.1667, 0.6667, 0.448], ["Si", 0.3333, 0.0, 0.448], ["Si", 0.1667, 0.1667, 0.448], ["Si", 0.3333, 0.5, 0.448], ["Si", 0.5, 0.8333, 0.448], ["Si", 0.5, 0.3333, 0.448], ["Si", 0.6667, 0.6667, 0.448], ["Si", 0.8333, 0.0, 0.448], ["Si", 0.6667, 0.1667, 0.448], ["Si", 0.8333, 0.5, 0.448], ["Si", 0.0, 0.8333, 0.448], ["Si", 0.0, 0.3333, 0.448], ["C", 1.0, 0.5, 0.434], ["C", 0.1667, 0.8333, 0.434], ["C", 0.0, 0.0, 0.434], ["C", 0.1667, 0.3333, 0.434], ["C", 0.3333, 0.6667, 0.434], ["C", 0.3333, 0.1667, 0.434], ["C", 0.5, 0.5, 0.434], ["C", 0.6667, 0.8333, 0.434], ["C", 0.5, 1.0, 0.434], ["C", 0.6667, 0.3333, 0.434], ["C", 0.8333, 0.6667, 0.434], ["C", 0.8333, 0.1667, 0.434], ["Si", 1.0, 0.5, 0.3912], ["Si", 0.1667, 0.8333, 0.3912], ["Si", 0.0, 0.0, 0.3912], ["Si", 0.1667, 0.3333, 0.3912], ["Si", 0.3333, 0.6667, 0.3912], ["Si", 0.3333, 0.1667, 0.3912], ["Si", 0.5, 0.5, 0.3912], ["Si", 0.6667, 0.8333, 0.3912], ["Si", 0.5, 1.0, 0.3912], ["Si", 0.6667, 0.3333, 0.3912], ["Si", 0.8333, 0.6667, 0.3912], ["Si", 0.8333, 0.1667, 0.3912], ["C", 0.1667, 0.6667, 0.377], ["C", 0.3333, 0.0, 0.377], ["C", 0.1667, 0.1667, 0.377], ["C", 0.3333, 0.5, 0.377], ["C", 0.5, 0.8333, 0.377], ["C", 0.5, 0.3333, 0.377], ["C", 0.6667, 0.6667, 0.377], ["C", 0.8333, 0.0, 0.377], ["C", 0.6667, 0.1667, 0.377], ["C", 0.8333, 0.5, 0.377], ["C", 0.0, 0.8333, 0.377], ["C", 0.0, 0.3333, 0.377], ["H", 0.1667, 0.6667, 0.3528], ["H", 0.3333, 0.0, 0.3528], ["H", 0.1667, 0.1667, 0.3528], ["H", 0.3333, 0.5, 0.3528], ["H", 0.5, 0.8333, 0.3528], ["H", 0.5, 0.3333, 0.3528], ["H", 0.6667, 0.6667, 0.3528], ["H", 0.8333, 0.0, 0.3528], ["H", 0.6667, 0.1667, 0.3528], ["H", 0.8333, 0.5, 0.3528], ["H", 0.0, 0.8333, 0.3528], ["H", 0.0, 0.3333, 0.3528], ["Si", 0.9986, 0.5055, 0.001], ["Si", 0.1627, 0.836, 0.9998], ["Si", 0.0049, 0.0092, 0.001], ["Si", 0.1709, 0.3405, 0.9992], ["Si", 0.3369, 0.6739, 0.0004], ["Si", 0.3383, 0.1698, 0.0012], ["Si", 0.5005, 0.5051, 0.0002], ["Si", 0.6727, 0.8409, 0.9993], ["Si", 0.5016, 0.0101, 0.0019], ["Si", 0.6711, 0.3431, 0.0001], ["Si", 0.83, 0.6797, 0.9989], ["Si", 0.837, 0.1734, 0.0004], ["C", 0.1675, 0.6717, 0.0135], ["C", 0.3311, 0.0012, 0.0148], ["C", 0.173, 0.1745, 0.0139], ["C", 0.3344, 0.5053, 0.0145], ["C", 0.5049, 0.8423, 0.0131], ["C", 0.5023, 0.3375, 0.0139], ["C", 0.665, 0.6723, 0.0144], ["C", 0.8371, 0.0073, 0.0144], ["C", 0.671, 0.1751, 0.0141], ["C", 0.8346, 0.5113, 0.0138], ["C", 0.9995, 0.8394, 0.014], ["C", 0.003, 0.3393, 0.0139], ["Si", 0.1667, 0.6674, 0.0567], ["Si", 0.3324, 0.9998, 0.0573], ["Si", 0.1681, 0.1683, 0.0569], ["Si", 0.3333, 0.5006, 0.0569], ["Si", 0.5012, 0.8347, 0.0565], ["Si", 0.5004, 0.3341, 0.0569], ["Si", 0.6664, 0.6676, 0.0568], ["Si", 0.8338, 0.001, 0.0569], ["Si", 0.6678, 0.1683, 0.057], ["Si", 0.8334, 0.5024, 0.0567], ["Si", 0.9996, 0.8339, 0.0568], ["Si", 0.0007, 0.3343, 0.0568], ["C", 0.1667, 0.5, 0.0709], ["C", 0.3333, 0.8333, 0.0709], ["C", 0.1667, 1.0, 0.0709], ["C", 0.3333, 0.3333, 0.0709], ["C", 0.5, 0.6667, 0.0709], ["C", 0.5, 0.1667, 0.0709], ["C", 0.6667, 0.5, 0.0709], ["C", 0.8333, 0.8333, 0.0709], ["C", 0.6667, 1.0, 0.0709], ["C", 0.8333, 0.3333, 0.0709], ["C", 0.0, 0.6667, 0.0709], ["C", 0.0, 0.1667, 0.0709], ["Si", 0.1667, 0.5, 0.1137], ["Si", 0.3333, 0.8333, 0.1137], ["Si", 0.1667, 1.0, 0.1137], ["Si", 0.3333, 0.3333, 0.1137], ["Si", 0.5, 0.6667, 0.1137], ["Si", 0.5, 0.1667, 0.1137], ["Si", 0.6667, 0.5, 0.1137], ["Si", 0.8333, 0.8333, 0.1137], ["Si", 0.6667, 1.0, 0.1137], ["Si", 0.8333, 0.3333, 0.1137], ["Si", 0.0, 0.6667, 0.1137], ["Si", 0.0, 0.1667, 0.1137], ["C", 0.1667, 0.6667, 0.1279], ["C", 0.3333, 0.0, 0.1279], ["C", 0.1667, 0.1667, 0.1279], ["C", 0.3333, 0.5, 0.1279], ["C", 0.5, 0.8333, 0.1279], ["C", 0.5, 0.3333, 0.1279], ["C", 0.6667, 0.6667, 0.1279], ["C", 0.8333, 0.0, 0.1279], ["C", 0.6667, 0.1667, 0.1279], ["C", 0.8333, 0.5, 0.1279], ["C", 0.0, 0.8333, 0.1279], ["C", 0.0, 0.3333, 0.1279], ["Si", 0.1667, 0.6667, 0.1705], ["Si", 0.3333, 0.0, 0.1705], ["Si", 0.1667, 0.1667, 0.1705], ["Si", 0.3333, 0.5, 0.1705], ["Si", 0.5, 0.8333, 0.1705], ["Si", 0.5, 0.3333, 0.1705], ["Si", 0.6667, 0.6667, 0.1705], ["Si", 0.8333, 0.0, 0.1705], ["Si", 0.6667, 0.1667, 0.1705], ["Si", 0.8333, 0.5, 0.1705], ["Si", 0.0, 0.8333, 0.1705], ["Si", 0.0, 0.3333, 0.1705], ["C", 1.0, 0.5, 0.1846], ["C", 0.1667, 0.8333, 0.1846], ["C", 0.0, 0.0, 0.1846], ["C", 0.1667, 0.3333, 0.1846], ["C", 0.3333, 0.6667, 0.1846], ["C", 0.3333, 0.1667, 0.1846], ["C", 0.5, 0.5, 0.1846], ["C", 0.6667, 0.8333, 0.1846], ["C", 0.5, 1.0, 0.1846], ["C", 0.6667, 0.3333, 0.1846], ["C", 0.8333, 0.6667, 0.1846], ["C", 0.8333, 0.1667, 0.1846], ["Si", 1.0, 0.5, 0.2273], ["Si", 0.1667, 0.8333, 0.2273], ["Si", 0.0, 0.0, 0.2273], ["Si", 0.1667, 0.3333, 0.2273], ["Si", 0.3333, 0.6667, 0.2273], ["Si", 0.3333, 0.1667, 0.2273], ["Si", 0.5, 0.5, 0.2273], ["Si", 0.6667, 0.8333, 0.2273], ["Si", 0.5, 1.0, 0.2273], ["Si", 0.6667, 0.3333, 0.2273], ["Si", 0.8333, 0.6667, 0.2273], ["Si", 0.8333, 0.1667, 0.2273], ["C", 0.1667, 0.6667, 0.2416], ["C", 0.3333, 0.0, 0.2416], ["C", 0.1667, 0.1667, 0.2416], ["C", 0.3333, 0.5, 0.2416], ["C", 0.5, 0.8333, 0.2416], ["C", 0.5, 0.3333, 0.2416], ["C", 0.6667, 0.6667, 0.2416], ["C", 0.8333, 0.0, 0.2416], ["C", 0.6667, 0.1667, 0.2416], ["C", 0.8333, 0.5, 0.2416], ["C", 0.0, 0.8333, 0.2416], ["C", 0.0, 0.3333, 0.2416], ["H", 0.1667, 0.6667, 0.2657], ["H", 0.3333, 0.0, 0.2657], ["H", 0.1667, 0.1667, 0.2657], ["H", 0.3333, 0.5, 0.2657], ["H", 0.5, 0.8333, 0.2657], ["H", 0.5, 0.3333, 0.2657], ["H", 0.6667, 0.6667, 0.2657], ["H", 0.8333, 0.0, 0.2657], ["H", 0.6667, 0.1667, 0.2657], ["H", 0.8333, 0.5, 0.2657], ["H", 0.0, 0.8333, 0.2657], ["H", 0.0, 0.3333, 0.2657], ["N", 0.1682, 0.1822, 0.8038], ["Hf", 0.5948, 0.6111, 0.6834], ["N", 0.2535, 0.4559, 0.7956], ["O", 0.9648, 0.2821, 0.8091], ["O", 0.9426, 0.2833, 0.7546], ["O", 0.178, 0.5255, 0.9127], ["O", 0.485, 0.3504, 0.7919], ["O", 0.0326, 0.5165, 0.6581], ["N", 0.1358, 0.5252, 0.7383], ["O", 0.0204, 0.7081, 0.919], ["O", 0.2675, 0.6389, 0.8551], ["N", 0.3569, 0.3323, 0.9088], ["N", 0.9226, 0.0742, 0.8376], ["B", 0.5737, 0.0735, 0.9099], ["Hf", 0.154, 0.4351, 0.8344], ["Hf", 0.0138, 0.3616, 0.9345], ["O", 0.7012, 0.3385, 0.7383], ["O", 0.6417, 0.7991, 0.658], ["B", 0.3802, 0.3132, 0.6692], ["O", 0.6169, 0.4557, 0.7067], ["N", 0.448, 0.0888, 0.9157], ["Hf", 0.8355, 0.8694, 0.8658], ["O", 0.5707, 0.942, 0.9095], ["O", 0.6479, 0.311, 0.6537], ["B", 0.679, 0.0552, 0.6705], ["B", 0.8712, 0.1654, 0.8276], ["B", 0.5684, 0.1878, 0.669], ["Hf", 0.0971, 0.6374, 0.8822], ["Hf", 0.7755, 0.0147, 0.9295], ["N", 0.8215, 0.8617, 0.9122], ["O", 0.5755, 0.0853, 0.7517], ["B", 0.1085, 0.8369, 0.9336], ["B", 0.6682, 0.1831, 0.8107], ["O", 0.517, 0.1149, 0.8102], ["B", 0.1125, 0.577, 0.7671], ["O", 0.541, 0.196, 0.6994], ["O", 0.9881, 0.4556, 0.8545], ["Hf", 0.3583, 0.5913, 0.7572], ["O", 0.2363, 0.6996, 0.7777], ["B", 0.1458, 0.7916, 0.6833], ["N", 0.8097, 0.6638, 0.66], ["B", 0.0377, 0.3719, 0.7339], ["O", 0.8455, 0.1795, 0.9627], ["B", 0.5983, 0.8724, 0.7675], ["O", 0.022, 0.0259, 0.9642], ["O", 0.4977, 0.8225, 0.743], ["Hf", 0.3673, 0.9178, 0.7839], ["B", 0.6216, 0.3405, 0.7148], ["N", 0.1736, 0.3406, 0.9595], ["Hf", 0.3612, 0.178, 0.8172], ["N", 0.3189, 0.3592, 0.7546], ["B", 0.1243, 0.8801, 0.8338], ["Hf", 0.4482, 0.9647, 0.7146], ["O", 0.2232, 0.3499, 0.8651], ["B", 0.5897, 0.8521, 0.8232], ["O", 0.1518, 0.8355, 0.9628], ["O", 0.3364, 0.6547, 0.6548], ["O", 0.2991, 0.846, 0.893], ["O", 0.3638, 0.2335, 0.8596], ["B", 0.0502, 0.0831, 0.8235], ["O", 0.9784, 0.4946, 0.9636], ["O", 0.6835, 0.4141, 0.8532], ["O", 0.9964, 0.0636, 0.7216], ["Hf", 0.1036, 0.1784, 0.686], ["B", 0.9132, 0.3369, 0.7829], ["O", 0.5403, 0.5803, 0.7691], ["B", 0.2278, 0.3177, 0.7847], ["O", 0.336, 0.1826, 0.6534], ["O", 0.4926, 0.5041, 0.9635], ["N", 0.6466, 0.4774, 0.9036], ["O", 0.7395, 0.9196, 0.7636], ["O", 0.9074, 0.4482, 0.9061], ["B", 0.465, 0.4351, 0.7719], ["N", 0.4693, 0.4505, 0.6549], ["O", 0.4781, 0.6443, 0.903], ["Hf", 0.1956, 0.5426, 0.6869], ["O", 0.3497, 0.1556, 0.9622], ["B", 0.4329, 0.1005, 0.9486], ["O", 0.7569, 0.6597, 0.8613], ["N", 0.5314, 0.8538, 0.7968], ["N", 0.703, 0.8535, 0.9609], ["O", 0.7128, 0.1843, 0.9069], ["Hf", 0.1562, 0.1493, 0.9328], ["B", 0.7809, 0.7946, 0.944], ["Hf", 0.815, 0.5254, 0.9375], ["O", 0.0438, 0.9542, 0.8382], ["O", 0.2509, 0.7719, 0.6982], ["N", 0.7501, 0.2644, 0.7859], ["O", 0.4974, 0.04, 0.9651], ["B", 0.6731, 0.2272, 0.7578], ["O", 0.1617, 0.3452, 0.6548], ["B", 0.8865, 0.7325, 0.6862], ["O", 0.0543, 0.3279, 0.7055], ["Hf", 0.3546, 0.532, 0.9374], ["O", 0.0209, 0.766, 0.6973], ["N", 0.6269, 0.8373, 0.8509], ["Hf", 0.7852, 0.319, 0.8686], ["Hf", 0.4469, 0.7715, 0.8792], ["O", 0.0093, 0.018, 0.6561], ["O", 0.3428, 0.6739, 0.9638], ["N", 0.244, 0.9462, 0.8141], ["B", 0.3411, 0.3888, 0.7212], ["O", 0.0753, 0.7614, 0.8518], ["N", 0.3895, 0.5396, 0.7113], ["B", 0.306, 0.9688, 0.9062], ["O", 0.312, 0.9579, 0.7441], ["O", 0.6787, 0.3582, 0.9631], ["B", 0.3123, 0.3058, 0.8756], ["O", 0.7979, 0.7602, 0.7075], ["Hf", 0.7979, 0.9368, 0.7214], ["B", 0.5036, 0.3983, 0.9082], ["O", 0.9922, 0.1751, 0.9138], ["N", 0.3156, 0.2794, 0.6991], ["O", 0.6769, 0.0134, 0.6998], ["N", 0.1791, 0.9732, 0.9164], ["N", 0.535, 0.0388, 0.6601], ["O", 0.9984, 0.4962, 0.7855], ["N", 0.7388, 0.1625, 0.8373], ["B", 0.6944, 0.5232, 0.871], ["O", 0.1789, 0.8477, 0.655], ["O", 0.8058, 0.1333, 0.6554], ["N", 0.8204, 0.697, 0.9595]]}, "structure_after_r2scan": {"lattice_angstrom": [[9.228, 5.328, 0.0], [-9.228, 5.328, 0.0], [0.0, 0.0, 44.304]], "sites_fractional": [["Si", 0.0041, 0.4995, 0.6213], ["Si", 0.1663, 0.8309, 0.6185], ["Si", 0.9992, 0.9973, 0.619], ["Si", 0.1655, 0.3332, 0.6176], ["Si", 0.3338, 0.6622, 0.6185], ["Si", 0.3322, 0.1653, 0.6159], ["Si", 0.4933, 0.4869, 0.617], ["Si", 0.6608, 0.8198, 0.621], ["Si", 0.5025, 0.9997, 0.6191], ["Si", 0.6651, 0.328, 0.6165], ["Si", 0.8292, 0.6612, 0.6218], ["Si", 0.8291, 0.158, 0.6175], ["C", 0.167, 0.6647, 0.6048], ["C", 0.3341, 0.9977, 0.6051], ["C", 0.1646, 0.1649, 0.6038], ["C", 0.3316, 0.4966, 0.6031], ["C", 0.5005, 0.8318, 0.6058], ["C", 0.5, 0.3272, 0.602], ["C", 0.6629, 0.6581, 0.605], ["C", 0.8292, 0.991, 0.6052], ["C", 0.6665, 0.1627, 0.6034], ["C", 0.8347, 0.4972, 0.6065], ["C", 0.9979, 0.8292, 0.6057], ["C", 0.9959, 0.3292, 0.6054], ["Si", 0.1663, 0.666, 0.5622], ["Si", 0.3339, 0.9994, 0.5618], ["Si", 0.166, 0.1665, 0.5615], ["Si", 0.333, 0.4996, 0.5613], ["Si", 0.5004, 0.8334, 0.5624], ["Si", 0.5002, 0.3327, 0.5606], ["Si", 0.6662, 0.6654, 0.5624], ["Si", 0.8321, 0.9975, 0.5622], ["Si", 0.6665, 0.1657, 0.5612], ["Si", 0.8342, 0.5001, 0.5627], ["Si", 0.9989, 0.8321, 0.5625], ["Si", 0.9989, 0.3329, 0.5622], ["C", 0.1667, 0.5, 0.5476], ["C", 0.3333, 0.8333, 0.5476], ["C", 0.1667, 1.0, 0.5476], ["C", 0.3333, 0.3333, 0.5476], ["C", 0.5, 0.6667, 0.5476], ["C", 0.5, 0.1667, 0.5476], ["C", 0.6667, 0.5, 0.5476], ["C", 0.8333, 0.8333, 0.5476], ["C", 0.6667, 1.0, 0.5476], ["C", 0.8333, 0.3333, 0.5476], ["C", 0.0, 0.6667, 0.5476], ["C", 0.0, 0.1667, 0.5476], ["Si", 0.1667, 0.5, 0.5049], ["Si", 0.3333, 0.8333, 0.5049], ["Si", 0.1667, 1.0, 0.5049], ["Si", 0.3333, 0.3333, 0.5049], ["Si", 0.5, 0.6667, 0.5049], ["Si", 0.5, 0.1667, 0.5049], ["Si", 0.6667, 0.5, 0.5049], ["Si", 0.8333, 0.8333, 0.5049], ["Si", 0.6667, 1.0, 0.5049], ["Si", 0.8333, 0.3333, 0.5049], ["Si", 0.0, 0.6667, 0.5049], ["Si", 0.0, 0.1667, 0.5049], ["C", 0.1667, 0.6667, 0.4906], ["C", 0.3333, 0.0, 0.4906], ["C", 0.1667, 0.1667, 0.4906], ["C", 0.3333, 0.5, 0.4906], ["C", 0.5, 0.8333, 0.4906], ["C", 0.5, 0.3333, 0.4906], ["C", 0.6667, 0.6667, 0.4906], ["C", 0.8333, 0.0, 0.4906], ["C", 0.6667, 0.1667, 0.4906], ["C", 0.8333, 0.5, 0.4906], ["C", 0.0, 0.8333, 0.4906], ["C", 0.0, 0.3333, 0.4906], ["Si", 0.1667, 0.6667, 0.448], ["Si", 0.3333, 0.0, 0.448], ["Si", 0.1667, 0.1667, 0.448], ["Si", 0.3333, 0.5, 0.448], ["Si", 0.5, 0.8333, 0.448], ["Si", 0.5, 0.3333, 0.448], ["Si", 0.6667, 0.6667, 0.448], ["Si", 0.8333, 0.0, 0.448], ["Si", 0.6667, 0.1667, 0.448], ["Si", 0.8333, 0.5, 0.448], ["Si", 0.0, 0.8333, 0.448], ["Si", 0.0, 0.3333, 0.448], ["C", 1.0, 0.5, 0.434], ["C", 0.1667, 0.8333, 0.434], ["C", 0.0, 0.0, 0.434], ["C", 0.1667, 0.3333, 0.434], ["C", 0.3333, 0.6667, 0.434], ["C", 0.3333, 0.1667, 0.434], ["C", 0.5, 0.5, 0.434], ["C", 0.6667, 0.8333, 0.434], ["C", 0.5, 1.0, 0.434], ["C", 0.6667, 0.3333, 0.434], ["C", 0.8333, 0.6667, 0.434], ["C", 0.8333, 0.1667, 0.434], ["Si", 1.0, 0.5, 0.3912], ["Si", 0.1667, 0.8333, 0.3912], ["Si", 0.0, 0.0, 0.3912], ["Si", 0.1667, 0.3333, 0.3912], ["Si", 0.3333, 0.6667, 0.3912], ["Si", 0.3333, 0.1667, 0.3912], ["Si", 0.5, 0.5, 0.3912], ["Si", 0.6667, 0.8333, 0.3912], ["Si", 0.5, 1.0, 0.3912], ["Si", 0.6667, 0.3333, 0.3912], ["Si", 0.8333, 0.6667, 0.3912], ["Si", 0.8333, 0.1667, 0.3912], ["C", 0.1667, 0.6667, 0.377], ["C", 0.3333, 0.0, 0.377], ["C", 0.1667, 0.1667, 0.377], ["C", 0.3333, 0.5, 0.377], ["C", 0.5, 0.8333, 0.377], ["C", 0.5, 0.3333, 0.377], ["C", 0.6667, 0.6667, 0.377], ["C", 0.8333, 0.0, 0.377], ["C", 0.6667, 0.1667, 0.377], ["C", 0.8333, 0.5, 0.377], ["C", 0.0, 0.8333, 0.377], ["C", 0.0, 0.3333, 0.377], ["H", 0.1667, 0.6667, 0.3528], ["H", 0.3333, 0.0, 0.3528], ["H", 0.1667, 0.1667, 0.3528], ["H", 0.3333, 0.5, 0.3528], ["H", 0.5, 0.8333, 0.3528], ["H", 0.5, 0.3333, 0.3528], ["H", 0.6667, 0.6667, 0.3528], ["H", 0.8333, 0.0, 0.3528], ["H", 0.6667, 0.1667, 0.3528], ["H", 0.8333, 0.5, 0.3528], ["H", 0.0, 0.8333, 0.3528], ["H", 0.0, 0.3333, 0.3528], ["Si", 0.9969, 0.5018, 0.0007], ["Si", 0.1613, 0.8325, 0.9996], ["Si", 0.0037, 0.0057, 0.0009], ["Si", 0.1696, 0.3372, 0.9987], ["Si", 0.3354, 0.6709, 1.0], ["Si", 0.337, 0.1667, 0.0008], ["Si", 0.4992, 0.5022, 1.0], ["Si", 0.6712, 0.8376, 0.999], ["Si", 0.5003, 0.0073, 0.0016], ["Si", 0.6695, 0.3398, 0.9999], ["Si", 0.829, 0.6762, 0.9986], ["Si", 0.8349, 0.1694, 0.0002], ["C", 0.1662, 0.6687, 0.0134], ["C", 0.3299, 0.9984, 0.0146], ["C", 0.1719, 0.1715, 0.0137], ["C", 0.3334, 0.5029, 0.0144], ["C", 0.5033, 0.8398, 0.0129], ["C", 0.5008, 0.3349, 0.0138], ["C", 0.6639, 0.6693, 0.0144], ["C", 0.8359, 0.0043, 0.0143], ["C", 0.6696, 0.1722, 0.0142], ["C", 0.8336, 0.5082, 0.0138], ["C", 0.9987, 0.8366, 0.014], ["C", 0.0014, 0.3361, 0.0137], ["Si", 0.1664, 0.6668, 0.0565], ["Si", 0.332, 0.9992, 0.0571], ["Si", 0.168, 0.1679, 0.0567], ["Si", 0.333, 0.5001, 0.0567], ["Si", 0.501, 0.8343, 0.0564], ["Si", 0.5, 0.3336, 0.0567], ["Si", 0.6662, 0.6671, 0.0567], ["Si", 0.8336, 0.0005, 0.0568], ["Si", 0.6676, 0.1679, 0.0569], ["Si", 0.8332, 0.502, 0.0566], ["Si", 0.9993, 0.8333, 0.0567], ["Si", 0.0006, 0.3337, 0.0566], ["C", 0.1667, 0.5, 0.0709], ["C", 0.3333, 0.8333, 0.0709], ["C", 0.1667, 1.0, 0.0709], ["C", 0.3333, 0.3333, 0.0709], ["C", 0.5, 0.6667, 0.0709], ["C", 0.5, 0.1667, 0.0709], ["C", 0.6667, 0.5, 0.0709], ["C", 0.8333, 0.8333, 0.0709], ["C", 0.6667, 1.0, 0.0709], ["C", 0.8333, 0.3333, 0.0709], ["C", 0.0, 0.6667, 0.0709], ["C", 0.0, 0.1667, 0.0709], ["Si", 0.1667, 0.5, 0.1137], ["Si", 0.3333, 0.8333, 0.1137], ["Si", 0.1667, 1.0, 0.1137], ["Si", 0.3333, 0.3333, 0.1137], ["Si", 0.5, 0.6667, 0.1137], ["Si", 0.5, 0.1667, 0.1137], ["Si", 0.6667, 0.5, 0.1137], ["Si", 0.8333, 0.8333, 0.1137], ["Si", 0.6667, 1.0, 0.1137], ["Si", 0.8333, 0.3333, 0.1137], ["Si", 0.0, 0.6667, 0.1137], ["Si", 0.0, 0.1667, 0.1137], ["C", 0.1667, 0.6667, 0.1279], ["C", 0.3333, 0.0, 0.1279], ["C", 0.1667, 0.1667, 0.1279], ["C", 0.3333, 0.5, 0.1279], ["C", 0.5, 0.8333, 0.1279], ["C", 0.5, 0.3333, 0.1279], ["C", 0.6667, 0.6667, 0.1279], ["C", 0.8333, 0.0, 0.1279], ["C", 0.6667, 0.1667, 0.1279], ["C", 0.8333, 0.5, 0.1279], ["C", 0.0, 0.8333, 0.1279], ["C", 0.0, 0.3333, 0.1279], ["Si", 0.1667, 0.6667, 0.1705], ["Si", 0.3333, 0.0, 0.1705], ["Si", 0.1667, 0.1667, 0.1705], ["Si", 0.3333, 0.5, 0.1705], ["Si", 0.5, 0.8333, 0.1705], ["Si", 0.5, 0.3333, 0.1705], ["Si", 0.6667, 0.6667, 0.1705], ["Si", 0.8333, 0.0, 0.1705], ["Si", 0.6667, 0.1667, 0.1705], ["Si", 0.8333, 0.5, 0.1705], ["Si", 0.0, 0.8333, 0.1705], ["Si", 0.0, 0.3333, 0.1705], ["C", 1.0, 0.5, 0.1846], ["C", 0.1667, 0.8333, 0.1846], ["C", 0.0, 0.0, 0.1846], ["C", 0.1667, 0.3333, 0.1846], ["C", 0.3333, 0.6667, 0.1846], ["C", 0.3333, 0.1667, 0.1846], ["C", 0.5, 0.5, 0.1846], ["C", 0.6667, 0.8333, 0.1846], ["C", 0.5, 1.0, 0.1846], ["C", 0.6667, 0.3333, 0.1846], ["C", 0.8333, 0.6667, 0.1846], ["C", 0.8333, 0.1667, 0.1846], ["Si", 1.0, 0.5, 0.2273], ["Si", 0.1667, 0.8333, 0.2273], ["Si", 0.0, 0.0, 0.2273], ["Si", 0.1667, 0.3333, 0.2273], ["Si", 0.3333, 0.6667, 0.2273], ["Si", 0.3333, 0.1667, 0.2273], ["Si", 0.5, 0.5, 0.2273], ["Si", 0.6667, 0.8333, 0.2273], ["Si", 0.5, 1.0, 0.2273], ["Si", 0.6667, 0.3333, 0.2273], ["Si", 0.8333, 0.6667, 0.2273], ["Si", 0.8333, 0.1667, 0.2273], ["C", 0.1667, 0.6667, 0.2416], ["C", 0.3333, 0.0, 0.2416], ["C", 0.1667, 0.1667, 0.2416], ["C", 0.3333, 0.5, 0.2416], ["C", 0.5, 0.8333, 0.2416], ["C", 0.5, 0.3333, 0.2416], ["C", 0.6667, 0.6667, 0.2416], ["C", 0.8333, 0.0, 0.2416], ["C", 0.6667, 0.1667, 0.2416], ["C", 0.8333, 0.5, 0.2416], ["C", 0.0, 0.8333, 0.2416], ["C", 0.0, 0.3333, 0.2416], ["H", 0.1667, 0.6667, 0.2657], ["H", 0.3333, 0.0, 0.2657], ["H", 0.1667, 0.1667, 0.2657], ["H", 0.3333, 0.5, 0.2657], ["H", 0.5, 0.8333, 0.2657], ["H", 0.5, 0.3333, 0.2657], ["H", 0.6667, 0.6667, 0.2657], ["H", 0.8333, 0.0, 0.2657], ["H", 0.6667, 0.1667, 0.2657], ["H", 0.8333, 0.5, 0.2657], ["H", 0.0, 0.8333, 0.2657], ["H", 0.0, 0.3333, 0.2657], ["N", 0.1671, 0.1636, 0.8031], ["Hf", 0.5947, 0.6048, 0.684], ["N", 0.2533, 0.4386, 0.7955], ["O", 0.9636, 0.2636, 0.8087], ["O", 0.9407, 0.2703, 0.7541], ["O", 0.1745, 0.5155, 0.9127], ["O", 0.4841, 0.3338, 0.792], ["O", 0.0335, 0.512, 0.658], ["N", 0.1368, 0.5127, 0.7386], ["O", 0.0176, 0.6968, 0.9189], ["O", 0.265, 0.6275, 0.8547], ["N", 0.35, 0.3247, 0.9083], ["N", 0.9213, 0.058, 0.8374], ["B", 0.5668, 0.0608, 0.9101], ["Hf", 0.1501, 0.4256, 0.8333], ["Hf", 0.0097, 0.3541, 0.9346], ["O", 0.6984, 0.3292, 0.7394], ["O", 0.6415, 0.7937, 0.6578], ["B", 0.383, 0.31, 0.6689], ["O", 0.6194, 0.4485, 0.7066], ["N", 0.4411, 0.0759, 0.9157], ["Hf", 0.8342, 0.8544, 0.8653], ["O", 0.5649, 0.9302, 0.9088], ["O", 0.6444, 0.3045, 0.6537], ["B", 0.6799, 0.0499, 0.6703], ["B", 0.8699, 0.1495, 0.8277], ["B", 0.5687, 0.1816, 0.6693], ["Hf", 0.0945, 0.6251, 0.8818], ["Hf", 0.7716, 0.0073, 0.9289], ["N", 0.8187, 0.8538, 0.9119], ["O", 0.5775, 0.0744, 0.7515], ["B", 0.1031, 0.8265, 0.9335], ["B", 0.6685, 0.1696, 0.811], ["O", 0.5169, 0.0994, 0.8108], ["B", 0.1145, 0.5623, 0.7675], ["O", 0.5422, 0.1893, 0.6998], ["O", 0.9841, 0.4418, 0.8545], ["Hf", 0.3629, 0.5813, 0.758], ["O", 0.2383, 0.6856, 0.7781], ["B", 0.1461, 0.7841, 0.6831], ["N", 0.8103, 0.6585, 0.6598], ["B", 0.0373, 0.3605, 0.7337], ["O", 0.8406, 0.171, 0.9626], ["B", 0.5994, 0.8607, 0.7666], ["O", 0.0204, 0.0192, 0.964], ["O", 0.4992, 0.8115, 0.7419], ["Hf", 0.3674, 0.9033, 0.7841], ["B", 0.6218, 0.3324, 0.7154], ["N", 0.1706, 0.3345, 0.9593], ["Hf", 0.3605, 0.1642, 0.8175], ["N", 0.3241, 0.3479, 0.7545], ["B", 0.1229, 0.8651, 0.8335], ["Hf", 0.4502, 0.9544, 0.7149], ["O", 0.2154, 0.336, 0.8639], ["B", 0.5894, 0.8316, 0.8221], ["O", 0.1479, 0.8266, 0.9628], ["O", 0.3366, 0.6499, 0.6548], ["O", 0.2939, 0.836, 0.892], ["O", 0.3595, 0.2229, 0.8596], ["B", 0.0496, 0.0675, 0.8233], ["O", 0.9749, 0.4871, 0.9635], ["O", 0.6778, 0.3972, 0.8535], ["O", 0.003, 0.0569, 0.7212], ["Hf", 0.1076, 0.1727, 0.6855], ["B", 0.9125, 0.321, 0.783], ["O", 0.5429, 0.5677, 0.77], ["B", 0.228, 0.3014, 0.7847], ["O", 0.3341, 0.1786, 0.6531], ["O", 0.4903, 0.4987, 0.9633], ["N", 0.6392, 0.4641, 0.9034], ["O", 0.7418, 0.9126, 0.763], ["O", 0.9019, 0.4371, 0.9059], ["B", 0.4672, 0.4218, 0.7722], ["N", 0.4709, 0.4483, 0.6548], ["O", 0.4728, 0.635, 0.9022], ["Hf", 0.1955, 0.5346, 0.6864], ["O", 0.3468, 0.1504, 0.9618], ["B", 0.4289, 0.0934, 0.9483], ["O", 0.7559, 0.645, 0.8619], ["N", 0.5296, 0.833, 0.7956], ["N", 0.7006, 0.8476, 0.9606], ["O", 0.7063, 0.1724, 0.9074], ["Hf", 0.1515, 0.1399, 0.9323], ["B", 0.7782, 0.7879, 0.9437], ["Hf", 0.8108, 0.518, 0.9369], ["O", 0.043, 0.9389, 0.8381], ["O", 0.2516, 0.7646, 0.6978], ["N", 0.7502, 0.2505, 0.7862], ["O", 0.4966, 0.0365, 0.9649], ["B", 0.6727, 0.2159, 0.7581], ["O", 0.1643, 0.3416, 0.6547], ["B", 0.8866, 0.7246, 0.686], ["O", 0.0533, 0.318, 0.705], ["Hf", 0.3525, 0.5265, 0.9372], ["O", 0.02, 0.7546, 0.6971], ["N", 0.6254, 0.8192, 0.85], ["Hf", 0.7824, 0.3052, 0.8685], ["Hf", 0.4457, 0.7627, 0.8779], ["O", 0.0078, 0.0139, 0.6557], ["O", 0.3409, 0.6688, 0.9635], ["N", 0.245, 0.9318, 0.8147], ["B", 0.3452, 0.3824, 0.7211], ["O", 0.0691, 0.7427, 0.8507], ["N", 0.3925, 0.5328, 0.7119], ["B", 0.2998, 0.9575, 0.9057], ["O", 0.3135, 0.9465, 0.7446], ["O", 0.6767, 0.3541, 0.9631], ["B", 0.3062, 0.2952, 0.8751], ["O", 0.8005, 0.756, 0.7073], ["Hf", 0.804, 0.9339, 0.7211], ["B", 0.4967, 0.3854, 0.9083], ["O", 0.9865, 0.1674, 0.9139], ["N", 0.3188, 0.2752, 0.6987], ["O", 0.6801, 0.0074, 0.6995], ["N", 0.1733, 0.9621, 0.9163], ["N", 0.5365, 0.0339, 0.6601], ["O", 0.0031, 0.4802, 0.7866], ["N", 0.7387, 0.1481, 0.8377], ["B", 0.6893, 0.5075, 0.8711], ["O", 0.1794, 0.8444, 0.6551], ["O", 0.8061, 0.1306, 0.6551], ["N", 0.8196, 0.6912, 0.9592]]}, "definitions": "The barrier for holes is the channel's valence edge less the insulator's, and that for electrons is the insulator's conduction edge less the channel's. By our own rule, the glass's valence edge passes over one filled level for every 20 anions, which in oxides usually puts it 0.2 to 0.7 eV under the highest, and with nitrogen can put it further. Its conduction edge passes over up to as many empty levels that are spread over fewer than ten atoms.", "run_times": ["r²SCAN and HSE06 on the channel's crystal (8 atoms): 8 s on 16 vCPUs (Intel Xeon).", "melt, quench and vibrations of the glass with PET-MAD, 6 runs (124 atoms): 1,481 to 2,968 s each on 4 vCPUs (AMD EPYC, Intel Xeon).", "r²SCAN relaxation of the glass in the DFT code, 6 runs (124 atoms): 357 to 1,011 s each on 16 vCPUs (Intel Xeon).", "levels of the glass in the DFT code, once with HSE06 and twice with dielectric-dependent PBE0, 6 runs (124 atoms): 617 to 1,499 s each on 16 vCPUs (Intel Xeon).", "melt and quench of the insulator on the channel with PET-MAD, 10 runs (290 atoms): 651 to 3,764 s each on 16 vCPUs (AMD EPYC, Intel Xeon).", "r²SCAN relaxation of the stack in the DFT code, 10 runs (386 atoms): 271 to 754 s each on 16 vCPUs (Intel Xeon)."]}